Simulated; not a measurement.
{"formula": "Cs2Pu(PO4)2", "space_group": "P-3m1", "property": "orbital make-up of the electronic states", "method": {"name": "r²SCAN+U (U = 1 eV on Pu), with Löwdin's projections of the states", "program": "dft", "known_error": "We haven't tested it with a U on an f shell, and without a U another choice of orbitals often changes a share by 10 to 60% of itself, and typically moves a centre by 0.1 eV, or by 0.3 for an early metal's d and 0.7 for a metal's p."}, "notes": ["The DFT code projects the states on free atoms' orbitals, made orthogonal by Löwdin's method, and our own script averages over energy, so counts and shares are approximate.", "A shell's centre is the mean energy of the middle 80% of its filled states, over all its element's atoms, and its marks are the means around their 10% and 90% points. Its count includes its share of the bonds, so a formally empty shell has one too.", "What a shell has below the lowest energy that is counted, as in the 2s bands of N, O and F, is left out, so its count can be short.", "Energies are from the valence-band top, and states are counted down to −12 eV, or −17 for Cs 5p. A shell may have gaps between its marks, so its centre is a mean and needn't be a level. Weight in a distant band can pull a mark far out, and the centre too.", "The U lowers the filled states of the shell that it acts on and raises the empty ones, so these figures depend on its size.", "In reality the 5f states of Pu are much changed by spin–orbit coupling and by correlation, which are left out, so their figures are only a rough guide.", "The shares of the highest filled and the lowest empty state are means over any states that are degenerate with them. Those within 0.3 eV can differ, since a flatter band nearby can outweigh that state.", "The rest of the states lies in shells that aren't named, such as most elements' outer s, or in no orbital, as between the atoms. Most metals' empty p shells aren't projected on, so their neighbours' counts and shares take in part of that weight.", "The empty d shell of Cs isn't projected on, so the other atoms' shares take in part of that weight.", "The d shell of Pu is wide enough to take in part of the neighbours' states, so its weight in the filled states can be too high.", "These states are calculated without spin–orbit coupling, which would split Cs 5p.", "The remaining notes are on the crystal's structure and ground state.", "r²SCAN+U can choose the wrong magnetic order, or give one to a crystal that really has none."], "caution": "The crystal's structure or ground state is in some doubt; see the notes after the results.", "structure": {"cell": {"a": 5.713, "c": 9.353}, "sites": [["Cs", "2d", "1/3", "2/3", 0.3322], ["Pu", "1a", 0, 0, 0], ["P", "2d", "1/3", "2/3", 0.8088], ["O", "2d", "1/3", "2/3", 0.6475], ["O", "6i", 0.1863, 0.8137, 0.8661]], "relaxed_in": "r²SCAN+U (U = 1 eV on Pu)", "starting_structure": "a guess, made by putting other elements into another crystal's structure, and relaxing or resizing it with learned potentials"}, "values": {"filled_shells": {"Cs 5p": {"electrons_per_atom": 6.0, "centre_eV": -6.48, "lower_mark_eV": -6.7, "upper_mark_eV": -5.5}, "Pu 6d": {"electrons_per_atom": 1.5, "centre_eV": -3.93, "lower_mark_eV": -7.4, "upper_mark_eV": -1.4}, "Pu 5f": {"electrons_per_atom": 4.7, "centre_eV": -1.13, "lower_mark_eV": -3.6, "upper_mark_eV": -0.3}, "P 3p": {"electrons_per_atom": 1.0, "centre_eV": -4.86, "lower_mark_eV": -6.5, "upper_mark_eV": -2.5}, "O 2p": {"electrons_per_atom": 5.0, "centre_eV": -2.53, "lower_mark_eV": -6.0, "upper_mark_eV": -0.4}}, "shares_within_0.3_eV_of_the_valence_band_top_percent": {"O 2p": 76, "Pu 5f": 21, "the rest": 2}, "shares_within_0.3_eV_of_the_conduction_band_bottom_percent": {"Pu 5f": 88, "O 2p": 9, "the rest": 2}, "shares_of_the_highest_filled_state_percent": {"O 2p": 58, "Pu 5f": 39, "the rest": 3}, "shares_of_the_lowest_empty_state_percent": {"Pu 5f": 90, "O 2p": 7, "P 3p": 1, "the rest": 2}}, "ground_state": {"method": "r²SCAN+U", "program": "dft", "energy_above_hull_meV_per_atom": 0, "magnetic_order": "antiferromagnetic"}, "notes_on_the_results": {"notes": ["The highest energy at which Cs 5p holds most of the states is −6.16 eV, and the next band begins 0.25 eV above that.", "The remaining notes are on the crystal's structure and ground state.", "The crystal's relaxation began in space group P-3 with 13 atoms in the primitive cell, and ended within 0.03 Å of the higher symmetry of space group P-3m1.", "The ground state's moments on plutonium are the spins alone, without the orbital moments that spin–orbit coupling brings. The real moments on plutonium, and their order, may be quite different, or they may vanish.", "In its magnetic order, a distortion shifts atoms by up to 0.02 Å, which is averaged out in the structure that is given.", "The electrons with a U may settle in several states, and this is the lowest that a search found in this cell."]}, "run_times": {"this_property": ["r²SCAN+U single point with density of states (26 atoms, 45 k-points, 360-point k-mesh for the density of states, spin-polarised): 17 min on 16 vCPUs (Intel Xeon)."]}}